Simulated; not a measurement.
{"film": "amorphous In–Ga oxide (In:Ga = 2:1)", "defect": "an oxygen vacancy", "method": "Plane-wave PAW DFT in VASP 6.6.1, with the potentials In_d, Ga_d_GW, Zn, O and H, at 450 eV, in a periodic amorphous cell of about 72 metal atoms, made self-consistent at the one k-point (¼, ¼, ¼). Each run begins with a rough one in PBEsol, which in a charged cell gives a BRMIX warning, as it starts from neutral atoms. Every run is a single point at a structure that r²SCAN relaxed in our DFT code, in a cell that a learned potential had quenched. A defect's structure is a minimum from a search about one site. It needn't be the lowest there, nor its charge the stable one. The cell has one defect for about 100 O, and a uniform background cancels any charge. Its O are matched to the perfect film's by the least movement, which also names any vacant site, and a distance from the defect is from the nearest of that site and its H. The O K edge is the absorption of X-rays by one O's 1s electron, in the dipole approximation, as the mean of three polarisations. The cell is made self-consistent, without spin, with a whole 1s electron or half of one taken from that O and from the cell, in the meta-GGA r²SCAN or LAK. With that density held, the empty levels are found at four special k-points. A line's energy is its level, plus the cost in total energy of the whole hole in the same functional, plus one constant for each method, which puts crystalline ZnO's highest peak at 537.6 eV, the median of seven published spectra, which span 1.1 eV. Lines are Gaussians, 1 eV wide at half height, and there are no vibrations or excitations of a second electron. Everything is for 528 to 548 eV. The edge is where the cross-section first reaches 0.25 Mb, the mean energy is weighted by it, and a peak is a maximum that stands out by 3% of the highest. An initial-state shift is the depth of r²SCAN's 1s level with no hole, less the mean in the perfect cell. For that, the levels of the half of the atoms that lie furthest from the defect are aligned with the perfect cell's. The O is the hydroxyl's, or at a vacancy the one within 4 Å whose level the vacancy changes most, up or down. It's compared with the O at the same site of the perfect film. A film's spectrum would be the mean over all its O. The initial-state shifts aren't corrected for the charged defect's periodic images or background. In, Ga and Zn count as bonded to O within 2.65, 2.35 and 2.5 Å, and to H within 2.45, 2.2 and 2.25, and H to O within 1.3.", "film's_making": "The film is modelled by 8 cubic, periodic and stoichiometric cells of 180 atoms, with no surface and no hydrogen of their own. A learned potential cooled each from a melt, at 10 K/ps from 1,900 to 700 K, at no pressure. r²SCAN relaxed the cells to zero pressure, though a cube keeps a shear stress of about 1 GPa, and aged them: it put a vacancy (neutral, and +2) or a proton at each O, or a hydride beside each metal atom, relaxed, undid that and relaxed again, and kept any form that was over 0.04 eV lower with no O–O or metal–metal bond. A wider search can still find lower ones. A sputtered or ALD film isn't made so, and its structure may differ.", "known_errors": "At three sites in r²SCAN with a whole hole, a 3×3×3 mesh in place of the four k-points changed the cross-section by 1% on average, and moved the edge and peaks by at most 0.1 eV, though a faint peak can come or go. No larger cell was tried, and no second code has repeated a spectrum.", "lab_check": "Six measured peaks of crystalline β-Ga₂O₃, In₂O₃ and Mg(OH)₂ were compared with our nearest ones. On the scale that we had fixed beforehand, from the highest peaks of ZnO and MgO, r²SCAN's with a whole hole were 1.0 eV off on average, or 30% of the peaks' spacing, which misses our bar of 15%. That matched different peaks of MgO, so after seeing the spectra we set the scale here on ZnO alone. On it the miss is 0.5 eV (15%) with a whole hole in either functional, which is no fresh test. Half a hole does as well on the oxides, but gives no separate first peak in the hydroxide. The heights weren't checked, and we found no measured spectrum of a film like these or of a defect.", "series": "O K edges: oxygen vacancies in amorphous In–Ga oxide (In:Ga = 2:1)", "cell": {"name": "cell 3, site 146", "atoms_with_no_defect": "In48 Ga24 O108", "side_Å": 13.19, "film's_density_g/cm³": 6.44}, "charge": "+2", "metals_about_the_vacant_site_in_the_perfect_film": "In4", "atoms_within_4_Å_of_the_defect_or_described_below,_by_their_numbers_in_this_cell,_xyz_in_Å": "the vacant site: 0.00 0.00 0.00; In 42: -1.13 -1.58 -1.05; O 84: -1.70 0.44 -1.51; In 22: -1.58 1.75 0.22; O 153: 1.16 1.19 1.72; O 175: -1.63 -1.77 1.03; In 21: 2.01 -0.26 -1.70; O 131: 2.61 -0.75 0.25; In 0: 0.77 -0.68 2.52; O 169: 0.28 -1.08 -2.61; O 76: 2.23 1.73 -1.04; O 93: -2.42 0.64 1.95; O 90: 0.10 -3.18 -0.57; In 37: 3.14 1.27 0.90; O 107: -0.58 3.30 -1.05; O 89: 0.78 -2.69 2.22; O 117: -0.81 3.15 1.68; Ga 64: -0.65 -3.44 1.30; In 44: -0.81 0.55 -3.69; Ga 59: 0.20 2.31 3.11; O 142: 0.56 2.01 -3.29; Ga 60: 1.34 3.11 -2.04; Ga 65: -3.29 -1.25 1.80; O 134: -0.17 0.63 3.91", "O": "atom 153", "is": "the most changed O within 4 Å", "neighbours_(and_how_many_O_each_metal_has)": "Ga at 2.03 Å (5 O), In at 2.08 Å (4 O), In at 2.14 Å (6 O)", "from_the_defect_Å": 2.39, "in_the_perfect_film": "Ga at 1.92 Å (5 O), In at 2.06 Å (6 O), In at 2.13 Å (6 O)", "moved_from_there_Å": 0.5, "initial-state_shift_in_r²SCAN_eV": -0.04, "of_which_the_change_from_the_perfect_film_eV": 0.74, "absorption_in_the_perfect_film": {"cross-section_in_Mb_at_every_0.5_eV_from_528_eV": {"r²SCAN, whole hole": "0.00 0.00 0.00 0.00 0.02 0.05 0.13 0.30 0.51 0.65 0.68 0.71 0.73 0.77 0.74 0.59 0.46 0.40 0.42 0.53 0.62 0.72 0.77 0.78 0.79 0.76 0.74 0.63 0.51 0.47 0.47 0.48 0.49 0.48 0.46 0.45 0.43 0.39 0.35 0.34 0.34", "r²SCAN, half a hole": "0.00 0.00 0.00 0.02 0.05 0.10 0.19 0.34 0.51 0.63 0.72 0.75 0.75 0.84 0.82 0.65 0.50 0.45 0.52 0.58 0.65 0.74 0.81 0.86 0.87 0.92 0.93 0.83 0.73 0.64 0.59 0.58 0.58 0.57 0.58 0.55 0.51 0.46 0.44 0.43 0.41", "LAK, whole hole": "0.00 0.00 0.00 0.00 0.02 0.06 0.14 0.30 0.50 0.63 0.65 0.70 0.73 0.75 0.71 0.58 0.45 0.39 0.40 0.50 0.60 0.69 0.73 0.75 0.75 0.73 0.70 0.61 0.51 0.47 0.46 0.47 0.49 0.49 0.47 0.45 0.42 0.39 0.35 0.34 0.34"}, "peaks_in_eV_(and_Mb)": {"r²SCAN, whole hole": "534.6 (0.78), 539.8 (0.79), 544.2 (0.49)", "r²SCAN, half a hole": "534.7 (0.85), 540.8 (0.94)", "LAK, whole hole": "534.5 (0.75), 539.9 (0.76), 544.3 (0.49)"}, "edge_eV": {"r²SCAN, whole hole": 531.38, "r²SCAN, half a hole": 531.21, "LAK, whole hole": 531.36}, "mean_energy_eV": {"r²SCAN, whole hole": 538.99, "r²SCAN, half a hole": 539.22, "LAK, whole hole": 539.01}}, "absorption_with_the_defect": {"cross-section_in_Mb_at_every_0.5_eV_from_528_eV": {"r²SCAN, whole hole": "0.00 0.00 0.00 0.01 0.05 0.14 0.31 0.62 0.86 0.83 0.72 0.66 0.70 0.72 0.65 0.54 0.44 0.34 0.29 0.34 0.45 0.54 0.61 0.67 0.68 0.71 0.74 0.68 0.52 0.45 0.46 0.53 0.58 0.55 0.49 0.45 0.41 0.37 0.34 0.33 0.34", "r²SCAN, half a hole": "0.00 0.00 0.00 0.03 0.08 0.17 0.38 0.69 0.89 0.89 0.83 0.88 0.88 0.79 0.76 0.70 0.52 0.36 0.35 0.43 0.50 0.57 0.64 0.69 0.72 0.81 0.94 0.86 0.65 0.55 0.58 0.67 0.69 0.62 0.56 0.52 0.48 0.43 0.41 0.41 0.40", "LAK, whole hole": "0.00 0.00 0.00 0.02 0.08 0.17 0.36 0.68 0.86 0.79 0.67 0.63 0.66 0.67 0.62 0.54 0.44 0.33 0.27 0.33 0.43 0.53 0.60 0.63 0.64 0.67 0.70 0.66 0.52 0.45 0.46 0.51 0.57 0.55 0.49 0.45 0.41 0.36 0.33 0.33 0.33"}, "peaks_in_eV_(and_Mb)": {"r²SCAN, whole hole": "532.1 (0.87), 534.3 (0.73), 541.0 (0.74), 544.0 (0.58)", "r²SCAN, half a hole": "532.2 (0.91), 533.7 (0.90), 541.1 (0.94), 543.8 (0.69)", "LAK, whole hole": "532.0 (0.86), 534.2 (0.67), 541.1 (0.71), 544.1 (0.57)"}, "edge_eV": {"r²SCAN, whole hole": 530.87, "r²SCAN, half a hole": 530.73, "LAK, whole hole": 530.78}, "mean_energy_eV": {"r²SCAN, whole hole": 538.67, "r²SCAN, half a hole": 538.72, "LAK, whole hole": 538.64}}, "change_from_the_perfect_film_eV": {"edge": {"r²SCAN, whole hole": -0.51, "r²SCAN, half a hole": -0.48, "LAK, whole hole": -0.59}, "mean energy": {"r²SCAN, whole hole": -0.32, "r²SCAN, half a hole": -0.5, "LAK, whole hole": -0.37}}, "run_times": ["r²SCAN ground state, with core levels and field gradients, in VASP, 2 runs (179 to 180 atoms): 945 to 1,109 s each on 16 vCPUs (AMD EPYC).", "r²SCAN single point with a core hole, and its absorption at that density, in VASP, 2 runs (179 to 180 atoms): 1,524 to 2,501 s each on 16 vCPUs (AMD EPYC).", "r²SCAN single point with half a core hole, and its absorption at that density, in VASP, 2 runs (179 to 180 atoms): 2,778 to 3,214 s each on 16 vCPUs (AMD EPYC).", "LAK single point with a core hole, and its absorption at that density, in VASP, 2 runs (179 to 180 atoms): 2,904 to 3,013 s each on 16 vCPUs (AMD EPYC, Intel Xeon).", "LAK ground state, with core levels and field gradients, in VASP, 2 runs (179 to 180 atoms): 1,125 to 1,171 s each on 16 vCPUs (AMD EPYC)."]}